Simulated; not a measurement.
{"property": "adsorption energy", "adsorbate": "AlEt3", "adsorbate_name": "triethylaluminium", "adsorbate_formula": "C6H15Al", "surface": "bare Cu₂O(111)", "series": ["Adsorption of compounds of Al on bare Cu₂O(111), changing the ligands", "Adsorption of AlEt3 on bare oxides, changing the oxide"], "definition": "The energy of the slab with one adsorbate, less those of the relaxed clean slab and the free adsorbate, so that a negative one means binding. It has no zero-point, thermal or spin–orbit term.", "method": "Plane-wave PAW DFT, with a dipole correction and Gaussian smearing of 0.01 eV, extrapolated to none. r²SCAN+rVV10 relaxed the slabs at a cutoff of 570 eV with the Γ point. rev-vdW-DF2, RPBE-D3, HSE06-D3 and ωB97M-V are self-consistent single points on those structures, at 510 eV (570 for ωB97M-V). D3 is the dftd3 library's, with zero damping for RPBE and Becke–Johnson damping for HSE06. The free adsorbate is in a box, at Γ, relaxed from a conformer that the learned potential OrbMol chose. The DFT code's cutoffs are the middle of a smooth edge, and its single points have its search for lower electronic states. The slab's runs have no spin, and that with the adsorbate was tested for a magnetic state.", "slab": "The slab was cut from the bulk crystal, with 4 trilayers, of which the lowest 2 are held. Its back is bare and relaxed. Its cell has 32 O and 64 Cu, and one adsorbate on one side, which is 0.81 per nm².", "search": "The learned potential PET-MAD with D3 and another learned potential proposed poses from 240 starts and 48 further moves. DFT took a few steps in 13 trials, and went on to relax 5. The search was for the whole molecule, and didn't look for its reactions, whose products may lie much lower. Starts were put in contact, so a barrier may lie between the gas and a structure here.", "known_errors": "Against 25 measured energies of small molecules on bare MgO, TiO₂ and ZnO, r²SCAN+rVV10 passed our check. It missed them by 0.12 eV on average (20% of their mean), always binding too strongly, and changes between like cases by 0.08 eV (23%). The other methods' errors in the energies were 9% in rev-vdW-DF2, 17% in RPBE-D3, 24% in HSE06-D3 and 19% in ωB97M-V. None of those adsorbates had Al, so this case counts as unchecked. In 76 adsorptions of molecules on silicon and, less often, its oxide and nitride, mostly weak ones, the mean differences from our values corrected to CCSD(T) were 8% (0.05 eV) for r²SCAN+rVV10, 10% for rev-vdW-DF2, 12% for ωB97M-V, 15% for RPBE-D3 and 17% for HSE06-D3. In 70 random cases, two searches that were at least as thorough as this one differed by over 0.05 eV in five (by up to 1.2 eV, or about 50%), and in a sixth only one of them found a minimum with the molecule whole. So a lower structure is missed in a few per cent or more. In 25 cases, 1.3 to 2 times the area moved the energy by 0.02 eV on average (1%), and 0.19 at most. In 27 cases on nine crystalline faces, a slab half as thick again moved it by 0.01 eV on average (1%) and 0.08 at most, but on rutile TiO₂(110) the thickness moved it by up to 0.3 eV (12%).", "notes": ["This is the stoichiometric face, whose singly bonded Cu have sunk sideways, 1.6 Å from their sites, and move easily. A face without them may be more stable, and wasn't tried.", "The energies count from a single molecule, but its vapour can be largely dimers or larger clusters, from which it would bind less strongly.", "The energies here count from a higher, metastable form."], "doubts": ["Some of these results are doubtful; see the notes after them."], "adsorption_energy_eV": {"r²SCAN+rVV10": -2.97, "rev-vdW-DF2": -2.52, "RPBE-D3": -2.91, "HSE06-D3": -3.35, "ωB97M-V": -3.3}, "agreement": "The 5 functionals agree on the sign. They span 0.83 eV, or 28% of r²SCAN+rVV10's value.", "lower_product_from_another_start": {"about": "So in r²SCAN+rVV10 the whole adsorbate is at best metastable. The barrier to this wasn't calculated and may be high, and other products may lie lower.", "binding": "It is split into C4H10Al (bonded to the surface's Cu and O) and C2H5O (with O from the slab, with no bond to the surface). Within the adsorbate 1 Al–C bond opened. Within the slab 4 Cu–O bonds opened and 1 Cu–O bond formed.", "energy_from_the_same_zero_eV": {"r²SCAN+rVV10": -4.44, "rev-vdW-DF2": -4.03, "RPBE-D3": -4.5, "HSE06-D3": -4.71, "ωB97M-V": -4.39}}, "log10_of_the_desorption_rate_per_s": {"about": "Only an estimate, which takes the binding energy for the barrier. Its prefactor of 1e16 per second is assumed, and could be off by two or three powers of ten. Each 0.1 eV of error in the energy is about another, and r²SCAN+rVV10 mostly binds too strongly, so the true rate is probably higher, and may lie outside the range. A reaction may come first.", "150 °C": {"r²SCAN+rVV10": -19, "range_over_the_functionals": [-24, -14]}, "300 °C": {"r²SCAN+rVV10": -10, "range_over_the_functionals": [-13, -6]}}, "in_r²SCAN+rVV10": {"geometry": {"about": "A bond here is a distance within 0.4 Å of the sum of two covalent radii, or 0.3 Å with H.", "binding": "2 of its C are each bonded to 1 Cu of the surface; its Al is bonded to 1 Cu and 1 O of the surface; 1 of its H is bonded to 1 Cu of the surface.", "bonds_to_the_surface": {"adsorbate C (which had bonds to 1 C, 2 H and 1 Al) to surface Cu (which had bonds to 1 O)": {"ang": [1.97], "bond_index_ICOBI": [0.39]}, "adsorbate Al (which had bonds to 3 C) to surface O (which had bonds to 3 Cu)": {"ang": [1.83], "bond_index_ICOBI": [0.54]}, "adsorbate Al (which had bonds to 3 C) to surface Cu (which had bonds to 1 O)": {"ang": [2.65], "bond_index_ICOBI": [0.19]}, "adsorbate H (which had bonds to 1 C) to surface Cu (which had bonds to 1 O)": {"ang": [1.78], "bond_index_ICOBI": [0.07]}, "adsorbate C (which had bonds to 1 C and 3 H) to surface Cu (which had bonds to 1 O)": {"ang": [2.27], "bond_index_ICOBI": [0.12]}}, "height_of_its_lowest_Al_over_the_outermost_O_ang": 1.36, "its_most_changed_bonds_free_and_adsorbed_ang": {"Al–C": [[1.963, 2.249], [1.963, 2.01], [1.963, 1.978]], "C–H": [[1.093, 1.128], [1.092, 1.112], [1.092, 1.103], [1.099, 1.109]]}, "angles_free_and_adsorbed_deg": {"at its bonded Al": [[119.9, 120.0, 120.1], [103.6, 104.7, 116.5]]}, "largest_move_in_the_slab_but_for_H_ang": {"Cu": 1.81}, "shortest_distance_to_its_periodic_images_ang": 4.37}, "parts_of_the_energy_eV": {"straining_the_slab": 1.03, "straining_the_adsorbate": 1.77, "between_its_periodic_images_without_the_slab": -0.01, "joining_the_two_in_those_shapes": -5.76}, "rVV10's_term_within_the_whole_eV": -0.66, "bader_charges_e": {"net_on_the_adsorbate's_atoms": 0.36, "at_its_closest_bonds_before_and_after": {"adsorbate C (which had bonds to 1 C, 2 H and 1 Al)": [-0.7, -0.53], "surface O (which had bonds to 3 Cu)": [-1.08, -1.35], "adsorbate Al (which had bonds to 3 C)": [2.32, 2.41], "adsorbate H (which had bonds to 1 C)": [-0.03, -0.03]}}, "dipole_of_the_free_adsorbate_debye": 0.01, "shift_of_the_vacuum_level_on_adsorption_eV": -0.65, "other_relaxed_structures": [{"binding": "2 of its C are each bonded to 1 Cu of the surface; its Al is bonded to 1 Cu and 1 O of the surface; 1 of its H is bonded to 1 Cu of the surface.", "closest_bonds": ["adsorbate C (which had bonds to 1 C, 2 H and 1 Al) to surface Cu (which had bonds to 1 O), 1.98 Å", "adsorbate Al (which had bonds to 3 C) to surface O (which had bonds to 3 Cu), 1.83 Å"], "energy_from_the_same_zero_eV": -2.93}, {"binding": "Its Al is bonded to 1 O of the surface; 3 of its C are each bonded to 1 Cu of the surface; 4 of its H are each bonded to 1 Cu of the surface.", "closest_bonds": ["adsorbate Al (which had bonds to 3 C) to surface O (which had bonds to 3 Cu), 1.84 Å", "adsorbate C (which had bonds to 1 C, 2 H and 1 Al) to surface Cu (which had bonds to 1 O), 2.20 Å"], "energy_from_the_same_zero_eV": -2.83}], "structure": {"about": "In Å, from the slab's nearest atom, with z along the outward normal.", "cell_ang": [[11.965, 0.0, 0.0], [-5.982, 10.362, 0.0], [0.0, 0.0, 30.0]], "adsorbate": ["Al 3.45 -1.06 1.89", "C 6.57 -0.35 2.71", "C 5.26 0.24 2.18", "H 6.79 0.00 3.72", "H 6.56 -1.44 2.72", "H 7.42 -0.06 2.08", "H 5.34 1.33 2.09", "H 4.52 0.19 3.01", "C 2.91 -3.87 2.55", "C 3.98 -2.78 2.73", "H 2.77 -4.12 1.48", "H 3.16 -4.80 3.06", "H 1.92 -3.55 2.91", "H 4.15 -2.62 3.80", "H 4.93 -3.15 2.34", "C 0.52 -0.09 2.21", "C 1.95 -0.06 2.78", "H 0.38 0.80 1.54", "H 0.28 -1.05 1.71", "H -0.27 0.05 2.95", "H 1.91 -0.50 3.78", "H 2.22 0.99 2.95"], "nearest_atoms_of_the_slab": ["Cu 0.00 0.00 0.00", "O 2.83 -1.48 0.22", "Cu 5.21 0.01 0.23", "Cu 8.50 -0.48 -0.14", "Cu 0.80 2.64 -0.17", "O 5.68 3.49 0.69", "Cu 1.32 -2.38 -0.29", "Cu 2.65 -6.03 -0.39", "O -0.72 3.14 0.66", "Cu 2.60 0.27 -0.42", "Cu 4.16 -2.61 -0.43", "O 8.61 -2.13 0.58", "Cu 7.00 2.50 -0.04", "Cu 4.14 2.93 -0.09", "O 5.57 -3.80 -0.49", "O 8.34 1.32 -0.48", "Cu -1.81 -2.77 -0.04", "O 2.53 2.12 -0.50", "O -0.16 -3.44 -0.48", "Cu 5.25 -5.57 -0.09", "Cu -2.15 2.28 0.02", "Cu 7.20 -3.00 -0.12", "Cu -0.23 -5.21 0.02", "O -0.55 -0.07 -1.79", "O 2.45 -5.02 -1.98", "O 5.52 0.00 -1.63"]}}, "orbital_levels_from_the_vacuum_eV": {"about": "A thin slab's edges differ from a thick crystal's, and may be those of either face. An empty level within 1.2 eV of the vacuum is left out.", "r²SCAN+rVV10": {"clean_slab_over_the_whole_zone": {"highest_filled": -5.16, "lowest_empty": -4.29}, "free_adsorbate": {"highest_filled": -5.91}, "with_the_adsorbate_on_the_mesh": {"highest_filled": -4.54, "lowest_empty": -3.61, "shares_of_those_on_the_adsorbate": [0.0, 0.0]}}, "HSE06": {"clean_slab_over_the_whole_zone": {"highest_filled": -5.8, "lowest_empty": -3.76}, "free_adsorbate": {"highest_filled": -6.54}, "with_the_adsorbate_on_the_mesh": {"highest_filled": -5.24, "lowest_empty": -3.13, "shares_of_those_on_the_adsorbate": [0.0, 0.01]}}}, "notes_on_the_results": {"doubts": ["An atom of the slab more than 5 Å from the adsorbate moved by 1.7 Å, so the value may depend on the size of the cell."]}, "runs_below": "They are those on the slab with its adsorbate, and any that ran out of memory. The references' had like inputs, and are left out with their warnings. The first steps were stopped after six on purpose, which the DFT code can call a failure.", "run_times": ["relaxations with a learned potential, and not DFT (118 atoms): 42 s on one shared H100.", "search for poses with the learned potential PET-MAD-S 1.6.0 and D3 (118 atoms): 1,488 s on 16 vCPUs (AMD EPYC).", "r²SCAN+rVV10 first steps from several poses in the DFT code, 4 runs (118 atoms): 241 to 547 s each on 8 vCPUs (AMD EPYC, Intel Xeon).", "r²SCAN+rVV10 relaxation, 5 runs (118 atoms): 331 to 1,466 s each on 8 vCPUs (AMD EPYC, Intel Xeon).", "r²SCAN+rVV10 single point, 3 runs (118 atoms): 513 to 674 s each on 8 vCPUs (Intel Xeon).", "run in the DFT code that needed more memory, 3 runs: 317 to 2,202 s each on 8 vCPUs (AMD EPYC, Intel Xeon).", "r²SCAN+rVV10 single point (118 atoms): 120 s on 16 vCPUs (AMD EPYC).", "rev-vdW-DF2 and RPBE single points, 2 runs (118 atoms): 67 to 96 s each on 8 vCPUs (AMD EPYC, Intel Xeon).", "HSE06 single point, 2 runs (118 atoms): 930 to 1,346 s each on 8 vCPUs (AMD EPYC, Intel Xeon).", "ωB97M-V single point, 2 runs (118 atoms): 1,476 to 3,595 s each on 16 vCPUs (AMD EPYC, Intel Xeon)."]}